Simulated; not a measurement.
{"formula": "Ce2PaS6", "space_group": "Immm", "property": "magnetic ground state among collinear orders", "method": {"name": "r²SCAN", "program": "dft", "known_error": "On compounds of Ce, Yb and the actinides in our tests, it told rightly whether a magnet has a net moment or is an antiferromagnet in 29 of 41, and gave moments to 30 of 43 that have no magnetic order. Its competing phases and elements may have used any of our builds. Put on one zero, their energies agreed within 0.13 meV per atom in nine of ten, but about one magnetic run in fifty ended in another state."}, "notes": ["The moments are spins alone, and a site's is that within a sphere whose radius is about 0.4 of its atom's shortest bond.", "A label such as S2 counts that element's sites, in the structure's order.", "The values with spin–orbit coupling rest on a further run, with no atom moved and the spins started along c. All the others leave it out.", "Few compounds of Pa have been made, so a missing competing phase is likelier than usual.", "r²SCAN leaves the 4f electron of trivalent Ce at the Fermi level, which can make an insulator a metal. A partly filled 4f shell has several states in r²SCAN, and a calculation can end in one that is up to 0.1 eV per atom above the lowest.", "r²SCAN can give a metal moments that are too large, or that the real one lacks, and can choose the wrong order.", "The moment on Ce is the spin alone, without the orbital moment, which opposes the spin and is usually larger."], "caution": "Some of these results are doubtful; see the notes after them.", "structure": {"cell": {"a": 4.672, "b": 6.592, "c": 13.79}, "sites": [["Ce", "4i", 0, 0, 0.3329], ["Pa", "2a", 0, 0, 0], ["S", "4h", 0, 0.2634, 0.5], ["S", "8l", 0, 0.2459, 0.1612]], "relaxed_in": "r²SCAN", "starting_structure": "a calculated one from the Alexandria database"}, "values": {"magnetic_order": "antiferromagnetic", "kind_of_order_is_decided_in_this_method": false, "net_moment_μB_per_formula_unit": 0.0, "site_moments_μB": {"Ce": [0.59, -0.59], "S2": [0.03, -0.03]}, "with_spin_orbit": {"sizes_of_spin_moments_μB": {"Ce": 0.58}}, "without_it_on_the_same_k_points": {"sizes_of_spin_moments_μB": {"Ce": 0.6}}, "list_of_orders": [{"order": "the ground state's order (spins opposed in all of the Ce–Ce pairs at 4.61 Å, none at 4.64 Å and none at 4.67 Å)", "energy_meV_per_magnetic_atom": -0.6}, {"order": "parallel spins", "energy_meV_per_magnetic_atom": 0}, {"order": "spins opposed in all of the Ce–Ce pairs at 4.61 Å, half at 4.64 Å and none at 4.67 Å", "energy_meV_per_magnetic_atom": 4.0}, {"order": "spins opposed in none of the Ce–Ce pairs at 4.61 Å, half at 4.64 Å and none at 4.67 Å", "energy_meV_per_magnetic_atom": 4.4}]}, "ground_state": {"method": "r²SCAN", "program": "dft", "energy_above_hull_meV_per_atom": 0}, "notes_on_the_results": {"notes": ["By their coarse meshes of k-points, the list's energies can be several meV off.", "The magnetic order is undecided, since the lowest states are too close to rank with confidence. One of them has a net moment of 1.0 μB per formula unit, and the values are for another. Spins are opposed in all of the Ce–Ce pairs at 4.61 Å and in none at 4.64 Å. The spins form (001) layers 2.3 to 4.6 Å apart, two up and two down.", "This is the lowest state found from 12 collinear starts. The list's distances and energies, per Ce, are from rougher runs with fewer k-points, on the structure relaxed from parallel spins. With the full k-points, and relaxed only where that promised a gain, this state lies 0.4 meV per Ce below parallel spins. Relaxing this order promised next to no gain, so its structure is the one to which the parallel start relaxed. The list leaves out further states, from +6.3 up."]}}